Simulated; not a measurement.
{"formula": "C15H22AlNO", "space_group": "P-1", "property": "Bader charges", "method": {"name": "r²SCAN+rVV10, with Bader's analysis of an all-electron density by linearised augmented plane waves (LAPW), on the structure that was relaxed by PAW", "program": "dft", "known_error": "We give no figure for the error by LAPW, which is used since the crystal has a C–C bond under 1.3 Å. How the electrons of a short C–C bond, triple or double, are divided between its two carbons is sensitive to the method and the basis, so those carbons' own charges are less sure than an element's mean."}, "notes": ["Sites are numbered by element in the order of the structure's list, and are given only where an element's atoms differ by 0.05 e or more.", "A Bader charge is not an oxidation state: in a salt it's usually smaller, and in an alloy it also counts how the atoms share the space.", "Our own script averages the atoms' charges, and gives any maximum of the density on a bond between two like atoms of a non-metal or metalloid to those atoms.", "The remaining notes are on the crystal's structure and ground state.", "In a crystal of molecules, the gap in r²SCAN+rVV10 was typically 35 to 45% narrower than by G₀W₀ in our tests."], "structure": {"cell": {"a": 7.658, "b": 7.877, "c": 12.502, "alpha": 71.16, "beta": 86.02, "gamma": 82.74}, "sites": [["N", "2i", 0.2462, 0.4795, 0.4999], ["H", "2i", -0.0241, 0.7443, 0.8422], ["H", "2i", 0.0582, 0.0185, 0.2016], ["H", "2i", 0.0348, 0.2089, 0.5589], ["H", "2i", 0.0665, 0.8714, 0.7118], ["H", "2i", 0.0671, 0.3987, 0.9318], ["H", "2i", 0.1125, 0.1312, 0.4436], ["H", "2i", 0.0991, 0.2712, 0.7333], ["H", "2i", 0.1599, 0.3662, 0.2728], ["H", "2i", 0.1813, 0.5501, 0.7413], ["H", "2i", 0.21, 0.1051, 0.0374], ["H", "2i", 0.2338, 0.789, 0.5637], ["H", "2i", 0.255, 0.1178, 0.5524], ["H", "2i", 0.2697, 0.4598, 0.9616], ["H", "2i", 0.3286, 0.2331, 0.7029], ["H", "2i", 0.3445, 0.8501, 0.2894], ["H", "2i", 0.3987, 0.4547, 0.7789], ["H", "2i", 0.4207, 0.1647, 0.9749], ["H", "2i", 0.4128, 0.8633, 0.4701], ["H", "2i", 0.4394, 0.6579, 0.5845], ["H", "2i", 0.4095, 0.1196, 0.1773], ["H", "2i", 0.4784, 0.8518, 0.7124], ["H", "2i", 0.5265, 0.6693, 0.8352], ["Al", "2i", 0.2554, 0.8722, 0.876], ["C", "2i", 0.0396, 0.8667, 0.7999], ["C", "2i", 0.1465, 0.2001, 0.5009], ["C", "2i", 0.1978, 0.4483, 0.3201], ["C", "2i", 0.1977, 0.3842, 0.4376], ["C", "2i", 0.21, 0.3816, 0.9188], ["C", "2i", 0.2309, 0.2647, 0.7631], ["C", "2i", 0.2502, 0.6196, 0.2636], ["C", "2i", 0.2504, 0.6926, 0.144], ["C", "2i", 0.2497, 0.759, 0.041], ["C", "2i", 0.2604, 0.4309, 0.7928], ["C", "2i", 0.2789, 0.1843, 0.9626], ["C", "2i", 0.2986, 0.6426, 0.4466], ["C", "2i", 0.3026, 0.7173, 0.3295], ["C", "2i", 0.3502, 0.7444, 0.5198], ["C", "2i", 0.4836, 0.8145, 0.8047], ["O", "2i", 0.2469, 0.1159, 0.8705]], "relaxed_in": "r²SCAN+rVV10", "starting_structure": "a measured one from the Crystallography Open Database"}, "values": {"mean_charges_e": {"N": -1.25, "H": 0.01, "Al": 2.44, "C": -0.01, "O": -1.23}, "charges_of_unlike_sites_e": {"H1": -0.02, "H2": -0.02, "H3": 0.03, "H4": -0.04, "H5": 0.02, "H6": 0.0, "H7": 0.04, "H8": 0.05, "H9": 0.02, "H10": 0.05, "H11": 0.01, "H12": 0.01, "H13": 0.02, "H14": 0.04, "H15": 0.04, "H16": 0.01, "H17": 0.03, "H18": -0.01, "H19": 0.03, "H20": -0.03, "H21": -0.03, "H22": -0.01, "C1": -0.7, "C2": 0.03, "C3": -0.02, "C4": 0.56, "C5": 0.04, "C6": 0.43, "C7": 0.05, "C8": -0.63, "C9": -0.3, "C10": 0.05, "C11": 0.43, "C12": 0.56, "C13": -0.03, "C14": 0.03, "C15": -0.71}, "mean_basin_volumes_Å3": {"N": 15.4, "H": 6.9, "Al": 4.5, "C": 11.2, "O": 12.6}}, "ground_state": {"method": "r²SCAN+rVV10", "program": "dft", "energy_above_hull_meV_per_atom": 244, "magnetic_order": "none"}, "notes_on_the_results": {"notes": ["The remaining notes are on the crystal's structure and ground state.", "Its volume ends 7% smaller than in the measured structure from which it began. The calculation leaves out thermal and zero-point expansion."]}, "run_times": {"this_property": ["r²SCAN+rVV10 all-electron LAPW single point with Bader charges (80 atoms, 72 k-points): 17 min on 16 vCPUs (Intel Xeon)."]}}